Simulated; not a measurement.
{"formula": "Pd6ZnAl3", "space_group": "P2_1/m", "property": "electric field gradients and quadrupole couplings", "method": {"name": "r²SCAN", "program": "our DFT code", "known_error": "In our tests on 74 crystals, 83 quadrupole couplings of various elements lay typically 10% from the measured ones, and within 25% four times in five, though small ones can be far off."}, "notes": ["The gradients are for atoms at rest. Vzz is the tensor's principal value of largest size. A coupling is the size of eQVzz/h, for the isotope's tabulated quadrupole moment Q (Stone, IAEA, INDC(NDS)-0833, 2021). A site's number counts its element's sites in the structure's order."], "caution": "Some of these results are doubtful; see the notes after them.", "values": {"sites": {"Pd1": {"Vzz_1e21_V_per_m2": -2.37, "asymmetry": 0.69, "isotope": "105Pd", "quadrupole_coupling_size_MHz": 37.9, "highest_NQR_line_MHz": 10.5}, "Pd2": {"Vzz_1e21_V_per_m2": -1.87, "asymmetry": 0.36, "isotope": "105Pd", "quadrupole_coupling_size_MHz": 29.8, "highest_NQR_line_MHz": 8.74}, "Pd3": {"Vzz_1e21_V_per_m2": 3.32, "asymmetry": 0.29, "isotope": "105Pd", "quadrupole_coupling_size_MHz": 53.1, "highest_NQR_line_MHz": 15.7}, "Pd4": {"Vzz_1e21_V_per_m2": 3.3, "asymmetry": 0.08, "isotope": "105Pd", "quadrupole_coupling_size_MHz": 52.7, "highest_NQR_line_MHz": 15.8}, "Pd5": {"Vzz_1e21_V_per_m2": 1.52, "asymmetry": 0.72, "isotope": "105Pd", "quadrupole_coupling_size_MHz": 24.2, "highest_NQR_line_MHz": 6.71}, "Pd6": {"Vzz_1e21_V_per_m2": 4.86, "asymmetry": 0.15, "isotope": "105Pd", "quadrupole_coupling_size_MHz": 77.6, "highest_NQR_line_MHz": 23.2}, "Zn": {"Vzz_1e21_V_per_m2": -1.47, "asymmetry": 0.6, "isotope": "67Zn", "quadrupole_coupling_size_MHz": 4.34, "highest_NQR_line_MHz": 1.23}, "Al1": {"Vzz_1e21_V_per_m2": -0.88, "asymmetry": 0.65, "Vzz_axis": "at 36° to its shortest bond (to Pd)", "isotope": "27Al", "quadrupole_coupling_size_MHz": 3.11, "highest_NQR_line_MHz": 0.872}, "Al2": {"Vzz_1e21_V_per_m2": 0.77, "asymmetry": 0.89, "Vzz_axis": "towards a neighbouring Pd", "isotope": "27Al", "quadrupole_coupling_size_MHz": 2.71, "highest_NQR_line_MHz": 0.73}, "Al3": {"Vzz_1e21_V_per_m2": 1.06, "asymmetry": 0.17, "Vzz_axis": "towards a neighbouring Pd", "isotope": "27Al", "quadrupole_coupling_size_MHz": 3.76, "highest_NQR_line_MHz": 1.12}}}, "structure": {"cell": {"a": 7.285, "b": 4.398, "c": 9.522, "beta": 110.54}, "sites": [["Pd", "2e", 0.0306, 0.25, 0.4186], ["Pd", "2e", 0.2435, 0.25, 0.0027], ["Pd", "2e", 0.3536, 0.25, 0.326], ["Pd", "2e", 0.4119, 0.25, 0.6277], ["Pd", "2e", 0.6591, 0.25, 0.1971], ["Pd", "2e", 0.844, 0.25, 0.8186], ["Zn", "2e", 0.5459, 0.25, 0.9103], ["Al", "2e", 0.1278, 0.25, 0.7158], ["Al", "2e", 0.7156, 0.25, 0.5161], ["Al", "2e", 0.9653, 0.25, 0.117]], "relaxed_in": "r²SCAN", "starting_structure": "a calculated one from the Alexandria database"}, "ground_state": {"method": "r²SCAN", "program": "our DFT code", "energy_above_hull_meV_per_atom": 52, "magnetic_order": "none"}, "notes_on_the_results": {"notes": ["By Löwdin's projections, Al1's p orbital along the axis of Vzz holds 0.78 electrons, and the two across it 0.76 each on average; Al2's p orbital along the axis of Vzz holds 0.71 electrons, and the two across it 0.74 each on average; Al3's p orbital along the axis of Vzz holds 0.74 electrons, and the two across it 0.78 each on average. These counts move charge from anions to cations, so they compare only between sites with like neighbours, and to about 0.03 electron. In our tests an imbalance of under 0.2 electron followed the gradient poorly.", "The gradient at Pd1, Pd2, Pd3, Pd4, Pd5 and Pd6 is what is left of large parts that cancel. In our repeats of gradients over 0.3 × 10²¹ V/m² that passed our other checks, our DFT code's and VASP's sizes differed by over a quarter at 3 of 36 sites of Pd and 12 of 55 of Pt.", "At Pd1, Pd2, Pd3, Pd4, Pd5, Pd6 and Zn, a coarser mesh of k-points may change the gradient by up to a quarter, or by 0.04 × 10²¹ V/m² where it is small.", "Where the asymmetry is near 1, Vzz's sign and axis say little."]}, "run_times": {"this_property": ["Our DFT code, r²SCAN single point with electric field gradients, 2 runs (20 atoms): 35 s (320 k-points) and 48 s (672 k-points) on 16 vCPUs (Intel Xeon).", "Our DFT code, r²SCAN single point (20 atoms, 320 k-points): 80 s on 16 vCPUs (Intel Xeon).", "Together these used 43 vCPU-minutes."]}}